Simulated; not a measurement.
{"formula": "Y3NiGa3Ge2", "space_group": "P-62m", "property": "relaxed structure and formation energy", "method": {"name": "r²SCAN", "program": "dft", "known_error": "On alloys and other crystals with few anions or none in our tests, it missed measured formation enthalpies by 0.05 eV per atom and volumes by 1.5% on average. Its competing phases and elements may have used any of our builds. Put on one zero, their energies agreed within 0.13 meV per atom in nine of ten, but about one magnetic run in fifty ended in another state."}, "notes": ["A learned potential took the relaxation's first steps, and DFT finished it. No distortion of lower symmetry was looked for, except any that an order of spins or orbitals brings, so the crystal may be unstable against one.", "The hull is built from a list of measured and predicted phases of these elements, in the same method. Most of those were relaxed by a learned potential and then loosely by DFT, which in a few left the potential's cell as it was.", "In our tests the cohesive energies of 22 transition metals missed by 0.4 eV per atom on average, and a compound carries its elements' errors in proportion.", "The states at the Fermi level are averaged over about 0.1 eV.", "Our list of phases has no other structure of this formula, so none was compared."], "structure": {"cell": {"a": 6.952, "c": 4.132}, "sites": [["Y", "3f", 0.3993, 0, 0], ["Ni", "1a", 0, 0, 0], ["Ga", "3g", 0.7728, 0, 0.5], ["Ge", "2d", "1/3", "2/3", 0.5]], "relaxed_in": "r²SCAN", "before_relaxation": {"source": "a calculated one from the Alexandria database", "space_group": "P-62m", "cell": {"a": 7.012, "c": 4.151}, "sites": [["Y", "3f", 0.4002, 0, 0], ["Ni", "1a", 0, 0, 0], ["Ga", "3g", 0.7714, 0, 0.5], ["Ge", "2d", "1/3", "2/3", 0.5]]}}, "values": {"formation_energy_eV_per_atom": -0.778, "energy_above_hull_meV_per_atom": 26, "cohesive_energy_eV_per_atom": 4.48, "band_gap_eV": 0.0, "states_at_fermi_level_per_eV_per_atom": 0.44, "unenhanced_sommerfeld_coefficient_mJ_per_K2_per_mol_of_atoms": 1.04, "density_g_per_cm3": 6.53, "volume_Å3_per_atom": 19.22, "magnetic_order": "none", "dimensions_of_bonding": 3, "is_polar": false, "nearest_neighbours_Å": {"Ni–Ga": 2.6, "Ga–Ge": 2.76, "Y–Ni": 2.78}, "neighbours": {"Y": "1 Ni at 2.78 Å, 4 Ge at 2.96 Å, 6 Ga (4 at 3.18 and 2 at 3.32 Å) and 4 Y at 3.68 Å", "Ni": "6 Ga at 2.60 Å and 3 Y at 2.78 Å", "Ga": "2 Ni at 2.60 Å, 2 Ga at 2.74 Å, 2 Ge at 2.76 Å and 6 Y (4 at 3.18 and 2 at 3.32 Å)", "Ge": "3 Ga at 2.76 Å and 6 Y at 2.96 Å"}, "lowest_mixture_of_other_formulas": [{"formula": "YGa2", "space_group": "P6/mmm", "share_of_atoms": 0.467, "formation_energy_eV_per_atom": -0.773, "structure_is_from": "the Materials Project"}, {"formula": "YGe", "space_group": "Cmcm", "share_of_atoms": 0.222, "formation_energy_eV_per_atom": -0.977, "structure_is_from": "the Materials Project"}, {"formula": "Y2Ni4GaGe3", "space_group": "P-4m2", "share_of_atoms": 0.222, "formation_energy_eV_per_atom": -0.717, "structure_is_from": "Alexandria"}, {"formula": "YNiGe2", "space_group": "Cmcm", "share_of_atoms": 0.089, "formation_energy_eV_per_atom": -0.745, "structure_is_from": "the Materials Project"}], "energy_above_that_mixture_meV_per_atom": 26}, "notes_on_the_results": {"notes": ["The formation energy is relative to hcp Y (ferromagnetic in r²SCAN, unlike the real metal; the moments lower that metal by about 40 meV per Y atom), ferromagnetic fcc Ni, α-Ga and diamond Ge.", "No lower state came from starting with parallel or opposed spins."]}, "run_times": {"relaxation_and_ground_state": ["The learned potential PET-OMat, first guess at the structure, which DFT may not use (9 atoms): 8 s on 4 vCPUs (Intel Xeon).", "r²SCAN single point, 10 runs: from 9 s (9 atoms, 250 k-points, light settings) to 32 s (18 atoms, 5×5×5 k-mesh, spin-polarised, light settings) on 4 vCPUs, summing to 3.4 min.", "r²SCAN single point, 2 runs (18 atoms, spin-polarised, light settings): 22 s (180 k-points) and 58 s (162 k-points) on 16 vCPUs.", "r²SCAN relaxation (9 atoms, 243 k-points, 5 steps): 27 s on 4 vCPUs (AMD EPYC).", "r²SCAN relaxation (9 atoms, 588 k-points, 4 steps): 8 s on 16 vCPUs (AMD EPYC).", "r²SCAN single point with band energies (9 atoms, 360 k-points, bands at 134 k-points): 7 s on 16 vCPUs (AMD EPYC).", "Together these used 41 vCPU-minutes."]}}